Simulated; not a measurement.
{"material": "amorphous SiO₂/largely crystalline HfO₂ with an oxide layer of 75% In and 25% V", "family": "dipole layers between amorphous silica and largely crystalline hafnia", "design": {"dopant": "In", "codopant": "V", "share": 25}, "added_cations_1e14_per_cm2": {"In": 5.44, "V": 1.81}, "method": "Learned potentials made this structure. NEP89 quenched the two films, and PET-MAD relaxed them, and then, with every mass set to 25 u, melted the middle of the stack at 5000 K, held it at 3200 K for 4.5 ps, cooled it to 1400 K in 9 ps and then to 100 K, and relaxed it. r²SCAN at 500 eV (PAW, Γ point, dipole correction) then relaxed it for up to 12 steps, towards 0.12 eV/Å. Atoms tagged 0 stayed where the potentials put them, and those tagged 2 moved as one body. The undoped stacks' and crystalline oxides' values were calculated beforehand in the DFT code, with the same PAW files. A threshold shift is the vacuum step of a blank, which is the same stack with a layer of HfO₂, less this stack's.", "check_against_measurements": "This method missed its check: for six elements, differences between mean shifts were 0.32 V off, where 0.25 was allowed and predicting no change gives 0.44. That supports a large change's direction, and not its size. The other quantities are unchecked. No measured shift was compared for In. No measured shift was compared for V.", "limits": "There is no silicon channel, gate metal or fixed charge, and the layer was put at the interface by hand. The potentials have no explicit long-range electrostatics. PET-MAD's energies favour large dipoles more than r²SCAN's do, so it probably exaggerates differences between layers. The slab's free faces can set its gap. The melt's height is fixed by an assumed volume for each oxide, which the added thickness mostly repeats.", "note": "This is one small glass. Its step scatters from glass to glass by 0.6 to 1.2 V, depending on the layer, so only the mean of many is a prediction. A state's shares are as the DFT code divides it among the atoms, and another division would give other shares.", "zero_of_the_shifts": "The blank only adds HfO₂ to HfO₂, which should shift nothing, yet its vacuum step lies 0.26 ± 0.05 V from that of the stack with no layer, for an unknown cause. So the zero of these shifts is unsure by about that much, and those from the blank were mostly more negative than the measured ones. This layer's mean shift is negative from the blank and positive from the stack with no layer, so the calculation doesn't show which way it moves a threshold.", "threshold_shift_of_all_cells_V": {"mean": -0.093, "standard_error": 0.066, "cells": 123, "mean_from_the_stack_with_no_layer": 0.174}, "r2SCAN": {"vacuum_step_hafnia_less_silica_eV": -1.178, "slab_gap_eV": 2.173, "highest_filled_state_shares": {"O": 0.95, "Si": 0.0, "Hf": 0.04, "In": 0.0, "V": 0.0}, "lowest_empty_state_shares": {"O": 0.25, "Si": 0.01, "Hf": 0.02, "In": 0.02, "V": 0.71}, "threshold_shift_V": -0.191, "largest_force_left_eV_per_angstrom": 0.098, "dopants": {"In": {"effective_coordination_number": 4.87, "oxygen_bond_angstrom": 2.137, "share_of_its_oxygens_on_Si": 0.5, "share_of_its_oxygens_on_Hf": 0.54}, "V": {"effective_coordination_number": 4.01, "oxygen_bond_angstrom": 1.736, "share_of_its_oxygens_on_Si": 0.44, "share_of_its_oxygens_on_Hf": 0.22}}, "Si_O_Si_bridges": 41, "oxygens_on_one_Si": 14, "O_O_bonds": 0}, "structure_from_the_learned_potentials": {"cell_angstrom": [10.5, 10.5, 29.0], "elements": "O O Si O O O O Si Si O O Si O O O Si O O Si Si Si O O Si O O O Si O O Si Si O O O O O Si Si O O O Si Si O O Si O O Si O O O O O O O O O Si O Si Si O O O O Si Si O O Si Hf O O O Hf Hf O O O Hf O Hf O Hf Hf O O Hf Hf O O O O Hf O O O O Hf Hf O Hf Hf O O O O O O O O O Hf Hf Hf Hf O O O O O Hf O O Hf O O O O Hf O O O Hf Hf O O O Hf O O O In O In In O O In V O O O In V O O O O O O O O In", "tags": "1000101110101100011011011111001100111011010100010001010111100101000010001122121211112122222221222112121221121122111212221221111111121222112212211111111111111111111111", "positions_angstrom": [[5.769, 3.785, 18.244], [0.514, 7.755, 7.887], [7.578, 5.099, 5.925], [5.448, 2.96, 7.279], [2.807, 7.334, 18.198], [6.96, 9.418, 5.708], [1.879, 9.12, 15.437], [0.047, 4.944, 11.093], [2.752, 0.493, 9.39], [1.35, 4.02, 5.341], [6.476, 3.611, 14.143], [0.034, 3.964, 6.325], [1.517, 1.328, 10.044], [2.982, 9.498, 13.025], [3.249, 5.728, 5.571], [6.077, 6.374, 8.179], [7.47, 6.648, 5.351], [10.103, 5.838, 9.794], [0.784, 1.887, 11.388], [3.808, 7.034, 6.335], [6.142, 3.213, 10.534], [9.676, 5.438, 12.361], [5.039, 7.69, 5.506], [5.357, 2.5, 13.473], [1.543, 5.469, 11.553], [7.914, 10.436, 10.475], [7.18, 2.262, 9.66], [5.476, 6.869, 11.241], [6.71, 7.757, 7.612], [0.316, 5.029, 7.517], [7.816, 0.866, 9.133], [3.402, 9.067, 11.532], [4.504, 6.445, 7.709], [2.979, 3.756, 7.412], [5.541, 1.013, 14.04], [3.554, 10.375, 10.64], [10.251, 0.712, 11.869], [4.164, 3.02, 8.236], [2.941, 8.466, 14.342], [10.072, 10.415, 15.299], [4.05, 3.232, 5.088], [2.091, 6.123, 9.139], [5.555, 2.891, 5.673], [0.258, 8.99, 15.566], [9.461, 0.794, 8.519], [3.743, 1.508, 8.645], [9.966, 0.881, 6.99], [4.944, 8.458, 11.595], [0.534, 10.145, 6.677], [2.902, 4.169, 5.821], [2.411, 9.718, 8.416], [6.145, 6.643, 9.779], [6.595, 4.036, 5.161], [7.033, 4.428, 11.04], [0.008, 2.388, 6.713], [3.87, 3.08, 13.925], [6.403, 6.725, 12.532], [4.072, 6.028, 11.13], [2.382, 7.978, 10.924], [0.559, 6.25, 8.528], [9.084, 4.483, 5.76], [2.272, 2.902, 13.985], [1.488, 8.949, 7.331], [4.848, 3.665, 9.579], [8.576, 0.774, 6.18], [6.12, 1.372, 5.498], [6.996, 5.216, 7.46], [7.029, 0.372, 6.434], [2.571, 6.377, 10.672], [2.605, 8.134, 6.445], [6.599, 0.377, 8.058], [6.583, 7.89, 5.988], [1.797, 1.921, 18.605], [8.338, 7.183, 18.264], [6.466, 5.536, 23.904], [1.547, 0.288, 22.098], [4.289, 3.798, 19.787], [2.658, 9.034, 22.38], [10.412, 8.274, 17.01], [9.324, 3.786, 21.899], [9.512, 3.182, 15.436], [7.633, 3.93, 15.831], [8.182, 2.065, 20.156], [9.548, 3.754, 19.689], [4.024, 2.038, 23.868], [6.868, 9.004, 18.568], [0.072, 0.284, 23.485], [4.077, 0.288, 21.904], [9.273, 2.037, 23.859], [2.661, 2.037, 22.388], [7.908, 5.535, 22.376], [9.271, 5.54, 23.855], [6.468, 9.03, 23.904], [2.919, 2.023, 20.281], [1.215, 2.035, 23.912], [5.323, 0.282, 23.489], [4.075, 3.784, 21.904], [5.826, 0.23, 18.263], [3.075, 0.357, 18.237], [6.794, 3.783, 22.097], [4.216, 7.307, 19.779], [5.321, 7.282, 23.482], [2.962, 9.053, 20.243], [5.322, 3.783, 23.49], [7.91, 2.034, 22.381], [2.911, 5.537, 20.23], [5.462, 9.016, 20.066], [1.544, 3.785, 22.098], [1.787, 2.357, 15.505], [5.742, 7.295, 18.33], [9.322, 7.284, 21.892], [6.794, 0.284, 22.094], [9.998, 7.824, 14.646], [5.383, 5.528, 20.077], [6.864, 2.013, 18.549], [0.069, 3.785, 23.487], [8.589, 7.16, 16.186], [2.658, 5.537, 22.382], [1.214, 5.538, 23.906], [9.326, 0.289, 21.897], [8.273, 3.83, 18.12], [4.072, 7.283, 21.898], [6.467, 2.031, 23.908], [4.356, 0.234, 19.796], [8.188, 5.473, 20.255], [0.53, 0.349, 18.218], [9.664, 0.254, 19.723], [5.411, 2.03, 20.004], [2.92, 3.702, 18.254], [8.314, 0.243, 18.218], [0.405, 3.239, 17.714], [0.069, 7.285, 23.479], [8.168, 9.005, 20.196], [1.541, 7.286, 22.087], [4.024, 9.033, 23.854], [7.908, 9.034, 22.374], [6.826, 5.535, 18.655], [7.204, 2.001, 16.428], [6.792, 7.284, 22.087], [1.216, 9.032, 23.904], [9.567, 7.271, 19.86], [9.273, 9.036, 23.849], [4.022, 5.538, 23.859], [7.087, 5.7, 16.609], [0.526, 6.114, 13.915], [7.785, 9.839, 13.294], [8.254, 0.292, 16.026], [7.631, 5.126, 12.842], [0.672, 5.347, 16.319], [1.306, 4.208, 14.147], [1.847, 5.505, 18.248], [8.498, 0.422, 12.096], [0.227, 2.104, 19.989], [7.986, 1.881, 12.441], [7.477, 8.812, 16.293], [5.752, 9.511, 13.631], [0.542, 3.606, 15.994], [0.19, 8.886, 19.839], [0.11, 5.56, 19.406], [5.429, 2.524, 11.844], [1.798, 2.102, 12.648], [8.594, 5.553, 14.743], [2.341, 7.059, 13.884], [0.087, 3.321, 10.961], [4.484, 8.494, 14.832], [1.738, 9.12, 18.339]]}, "structure_after_r2SCAN": {"cell_angstrom": [10.5, 10.5, 29.0], "elements": "O O Si O O O O Si Si O O Si O O O Si O O Si Si Si O O Si O O O Si O O Si Si O O O O O Si Si O O O Si Si O O Si O O Si O O O O O O O O O Si O Si Si O O O O Si Si O O Si Hf O O O Hf Hf O O O Hf O Hf O Hf Hf O O Hf Hf O O O O Hf O O O O Hf Hf O Hf Hf O O O O O O O O O Hf Hf Hf Hf O O O O O Hf O O Hf O O O O Hf O O O Hf Hf O O O Hf O O O In O In In O O In V O O O In V O O O O O O O O In", "tags": "1000101110101100011011011111001100111011010100010001010111100101000010001122121211112122222221222112121221121122111212221221111111121222112212211111111111111111111111", "positions_angstrom": [[5.604, 3.415, 17.827], [0.514, 7.755, 7.887], [7.578, 5.099, 5.925], [5.448, 2.96, 7.279], [2.624, 6.964, 17.78], [6.96, 9.418, 5.708], [1.77, 8.754, 15.398], [0.05, 4.856, 11.01], [2.757, 0.48, 9.371], [1.35, 4.02, 5.341], [6.409, 3.3, 13.92], [0.034, 3.964, 6.325], [1.459, 1.314, 9.835], [2.877, 9.351, 13.053], [3.249, 5.728, 5.571], [6.077, 6.374, 8.179], [7.47, 6.648, 5.351], [10.096, 5.83, 9.775], [0.748, 1.793, 11.202], [3.808, 7.034, 6.335], [6.115, 3.122, 10.471], [9.683, 5.274, 12.287], [5.039, 7.69, 5.506], [5.394, 2.103, 13.302], [1.55, 5.366, 11.485], [7.855, 10.392, 10.42], [7.238, 2.286, 9.596], [5.453, 6.854, 11.222], [6.71, 7.757, 7.612], [0.316, 5.029, 7.517], [7.826, 0.859, 9.105], [3.353, 9.032, 11.555], [4.504, 6.445, 7.709], [2.979, 3.756, 7.412], [5.657, 0.591, 13.763], [3.45, 10.365, 10.686], [10.244, 0.591, 11.661], [4.164, 3.02, 8.236], [2.919, 8.245, 14.298], [10.05, 10.133, 15.045], [4.05, 3.232, 5.088], [2.093, 6.104, 9.115], [5.555, 2.891, 5.673], [0.129, 8.674, 15.304], [9.461, 0.794, 8.519], [3.743, 1.508, 8.645], [9.966, 0.881, 6.99], [4.899, 8.416, 11.58], [0.534, 10.145, 6.677], [2.902, 4.169, 5.821], [2.411, 9.718, 8.416], [6.154, 6.648, 9.777], [6.595, 4.036, 5.161], [6.89, 4.405, 10.99], [0.008, 2.388, 6.713], [3.899, 2.583, 13.826], [6.422, 6.746, 12.52], [4.076, 5.981, 11.108], [2.364, 7.927, 10.905], [0.559, 6.25, 8.528], [9.084, 4.483, 5.76], [2.305, 2.534, 13.812], [1.488, 8.949, 7.331], [4.826, 3.658, 9.571], [8.576, 0.774, 6.18], [6.12, 1.372, 5.498], [6.996, 5.216, 7.46], [7.029, 0.372, 6.434], [2.572, 6.335, 10.652], [2.605, 8.134, 6.445], [6.599, 0.377, 8.058], [6.583, 7.89, 5.988], [1.607, 1.563, 18.161], [8.097, 6.888, 17.855], [6.262, 5.16, 23.463], [1.343, -0.088, 21.657], [4.106, 3.424, 19.345], [2.454, 8.658, 21.939], [10.158, 7.92, 16.698], [9.12, 3.41, 21.459], [9.443, 2.836, 14.992], [7.564, 3.602, 15.566], [7.999, 1.685, 19.701], [9.366, 3.406, 19.283], [3.82, 1.662, 23.428], [6.647, 8.653, 18.176], [-0.133, -0.092, 23.044], [3.873, -0.088, 21.463], [9.068, 1.661, 23.419], [2.457, 1.661, 21.948], [7.704, 5.159, 21.935], [9.067, 5.164, 23.415], [6.263, 8.654, 23.464], [2.726, 1.651, 19.834], [1.011, 1.66, 23.471], [5.118, -0.094, 23.048], [3.87, 3.408, 21.464], [5.619, -0.128, 17.829], [2.895, 0.016, 17.8], [6.589, 3.407, 21.656], [4.019, 6.939, 19.346], [5.117, 6.906, 23.042], [2.772, 8.688, 19.804], [5.118, 3.407, 23.049], [7.706, 1.658, 21.941], [2.706, 5.16, 19.79], [5.272, 8.666, 19.653], [1.34, 3.409, 21.658], [1.648, 1.934, 15.232], [5.527, 6.948, 17.91], [9.117, 6.908, 21.452], [6.59, -0.092, 21.654], [9.951, 7.534, 14.311], [5.175, 5.166, 19.646], [6.672, 1.624, 18.125], [-0.135, 3.409, 23.047], [8.438, 6.853, 15.816], [2.454, 5.161, 21.942], [1.009, 5.162, 23.465], [9.121, -0.087, 21.456], [8.112, 3.516, 17.698], [3.868, 6.907, 21.458], [6.262, 1.656, 23.468], [4.156, -0.112, 19.363], [7.99, 5.12, 19.821], [0.346, -0.02, 17.822], [9.463, -0.108, 19.285], [5.225, 1.664, 19.584], [2.738, 3.336, 17.81], [8.121, -0.18, 17.76], [0.198, 2.927, 17.328], [-0.135, 6.909, 23.039], [7.97, 8.645, 19.776], [1.336, 6.91, 21.647], [3.82, 8.657, 23.414], [7.704, 8.658, 21.934], [6.62, 5.198, 18.238], [7.114, 1.664, 16.064], [6.588, 6.908, 21.646], [1.012, 8.656, 23.464], [9.376, 6.938, 19.43], [9.069, 8.66, 23.409], [3.818, 5.162, 23.419], [6.884, 5.385, 16.217], [0.643, 5.841, 13.81], [7.926, 9.717, 13.242], [8.135, -0.017, 15.515], [7.613, 5.014, 12.72], [0.477, 5.041, 15.958], [1.451, 3.914, 14.0], [1.656, 5.147, 17.837], [8.523, 0.324, 12.008], [0.037, 1.754, 19.554], [8.066, 1.793, 12.394], [7.262, 8.475, 15.656], [5.949, 8.996, 13.697], [0.43, 3.252, 15.626], [0.008, 8.53, 19.44], [-0.092, 5.214, 18.984], [5.448, 2.253, 11.673], [1.817, 1.902, 12.408], [8.546, 5.239, 14.54], [2.416, 6.826, 13.764], [0.069, 3.242, 10.828], [4.429, 8.283, 14.829], [1.581, 8.766, 17.927]]}, "run_times": ["melt and quench of 2 cells with the learned potential PET-MAD, 64 runs (166 atoms): 2,128 to 5,548 s each on 4 vCPUs (AMD EPYC, Intel Xeon).", "r²SCAN relaxation, 127 runs (166 atoms): 118 to 1,987 s each on 16 vCPUs (AMD EPYC, Intel Xeon).", "HSE06 single point, 4 runs (166 atoms): 522 to 996 s each on 16 vCPUs (AMD EPYC, Intel Xeon)."]}